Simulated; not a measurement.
{"property": "core-level binding energies and their shifts (XPS)", "surface": "amorphous HfO₂ with 6.7 F per nm²", "species": "HCl (hydrogen chloride), adsorbed whole. Its Cl is bonded to 1 Hf of the surface. It donates 1 hydrogen bond.", "structure_from": "r²SCAN+rVV10 in our DFT code relaxed it, after a search with a learned potential. It's a structure in which the adsorbate stays whole, but not the lowest. In that functional it lies at -0.64 eV from the clean slab and the free adsorbate.", "series": ["Core levels after adsorption of the hydrides of Si, P, S and Cl on amorphous HfO₂ with 6.7 F per nm², changing the element", "Core levels after adsorption of the hydrogen halides on amorphous HfO₂ with 6.7 F per nm², changing the halogen", "Core levels after adsorption of chlorinating gases on amorphous HfO₂ with 6.7 F per nm², changing the gas", "Core levels after adsorption of HCl on amorphous HfO₂, changing how the surface is ended"], "slab": "The slab was cut from a glass that the learned potential PET-MAD-S 1.6 quenched from the melt, and that r²SCAN+rVV10 relaxed to zero stress. Its lower part is held, and carries three split water molecules. That potential placed the water, and annealed the slab, and r²SCAN+rVV10 then chose among several forms. The top's F atoms took the places of the hydroxyls from four split water molecules. Here its cell has 55 O, 28 Hf, 8 F, 7 H and Cl in all, on 1.19 nm², which makes 0.84 of the added species per nm². This is one patch of 1.2 nm² of one glass, whose sites differ from each other and from other patches'. The clean face is metastable, as a rearranged form of a slab of 97 atoms lies about 0.3 eV lower in r²SCAN+rVV10.", "definition": "A binding energy is the energy that takes one electron out of that atom's core shell, with the other electrons relaxed and the nuclei held, as in the main line of an X-ray photoelectron spectrum (XPS). It counts from the clean face's vacuum level, with the substrate's own lines held where they are on the clean face, as spectra are aligned in practice. A measured spectrum counts from the sample's Fermi level, and so lies several eV lower, so it's the distances between the lines here, the substrate's included, that compare with one. A shift is this line less the other, so that a positive one is a higher binding energy. Its initial-state part is the change in the depth of the shell's Kohn–Sham level without a hole, and its final-state part is the rest, which is negative where the hole is better screened. Satellites, multiplets and vibrations are left out.", "method": "Plane-wave PAW DFT in VASP 6.6.1, in r²SCAN, HSE06 and PBEsol, all on that one structure, with a cutoff of 450 eV, real-space projectors, Gaussian smearing of 0.05 eV, the Γ point, and the Coulomb kernel cut off across the vacuum. The PAW files are O, Hf_sv_GW, F, H and Cl_GW. Each energy is the difference of two self-consistent total energies, with and without the hole (ΔSCF). The hole is spherical and has no spin, and the rest of the core is frozen. The runs have no spin. The electron leaves the slab. Our own classical correction turns the thin slab, with a hole in every cell, into a thick solid with one hole. It treats the hole as a charge in a layered dielectric (after Komsa and Pasquarello, Phys. Rev. Lett. 110, 095505, 2013), whose permittivity is the slab's own answer to a field in r²SCAN. With a hole the bands' fillings are held, with few or no empty bands, so VASP's warnings of too few bands and of their order are expected. The energy is minimised until a step gains under 3 meV, or for at most 16 steps (twice, if those still gain over 30), in PBEsol from the ground state's orbitals, and then in each other functional from the last one's. That aims at the state which grows out of the ground state, though where the hole pulls an empty level down, electrons can drift into it. Charges are Bader's, from critic2, and count the hole's own. They're only a rough guide to a shift, since a hole makes its atom's basin swell, and the border between two atoms of one element moves easily. So a species' gain of Bader electrons overstates what the hole draws from the slab, most of all where its atom is bonded to the surface. A bond here is a distance within about 0.4 Å of the sum of two covalent radii.", "scale": "The calculation gives only differences, so each functional is made to match one measured line of each element, which no shift depends on: Cl 2p3/2 at 207.39 eV in HCl gas (as given by Beach, 1985); Hf 4f7/2 at 14.2 eV from the Fermi level in hafnium (as given by the X-Ray Data Booklet), with HSE06 made to match r²SCAN on HfCl4 gas instead; O 1s at 539.9 eV in H2O gas (as given by Ozaki et al., 2016). ", "known_errors": "Our lab check was on OH, water and small molecules on oxides, half of them on TiO₂. r²SCAN missed 14 measured shifts between two lines of one element in one sample by 0.30 eV on average, or 11% of their mean size (HSE06 by 0.31 eV and PBEsol by 0.29 eV), and by 1.1 at most, and had the right sign in 14 of the 14 of 0.2 eV or more. It missed 4 distances between lines of unlike elements by 0.34 eV on average, or 0.16% (HSE06 by 0.26 eV and PBEsol by 0.53 eV), and by 0.5 at most. That met our own marks. It had no case like this one, with such a species on this sort of substrate, so these values' errors may be larger. A transition metal's own line in a compound is less sure: r²SCAN missed 6 measured shifts of Ti, Cr, Fe and Co between gases by 0.45 eV on average, or 18% (HSE06 by 0.30 eV). The scale of Hf is set in a metallic crystal, and carries over to other materials less well. On such scales r²SCAN's binding energies of gases were off from measurements by -0.1 to +0.1 eV for Sn, -1.2 to -0.3 eV for Ti, -1.1 to -0.3 eV for Cr, +0.3 to +0.4 eV for Fe and +0.2 to +0.9 eV for Co (at most 0.3%), and no other element was tested. A distance between such a line and another element's has that error too, and shifts between like compounds should be surer. On the molecules by which we chose the PAW files, r²SCAN's shifts differed on average from those of all-electron PySCF, whose whole core relaxes, by 0.09 eV for Cl (3%; 7 molecules; 0.03 eV in the final-state part alone), 0.04 eV for Hf (2%; 3 molecules; 0.25 eV in the final-state part alone) and 0.03 eV for O (2%; 8 molecules; 0.05 eV in the final-state part alone). In tests on a few insulators and semiconductors, a line moved by 0.03 eV on average and 0.16 at most with the holes twice as far apart, at the same coverage (21 holes, in PBEsol); by 0.03 eV on average and 0.10 at most with a thicker slab (9 holes, in PBEsol); by 0.01 eV on average and 0.08 at most with a finer k-mesh (15 holes, in PBEsol); by 0.03 eV on average and 0.13 at most with a cutoff of 600 eV and exact projectors (9 holes, in r²SCAN). Between our thin slabs of one compound, the distance of the substrate's own lines from each other varies by up to about 0.4 eV (0.7 in SrTiO₃). No shift of a surface species from a free molecule was checked against measurements, and such a one also has the error of the face's vacuum level. The lines are for this coverage, and include the field of the species in the other cells. In three PBEsol tests outside metals, a quarter of the coverage moved a line by 0.14 to 0.37 eV, or 14 to 27% of the species' change to the vacuum level. A line also depends on its structure: bonds 0.02 Å shorter moved one molecule's Hf 4f by 0.22 eV.", "substrate": {"about": "Its own lines are of a hole on one atom near the clean slab's middle, which is only 7 Å under its outermost atoms, moved by their initial-state shifts to the mean of that element's atoms there.", "binding_energy_eV": {"Hf 4f7/2": {"r²SCAN": 21.88, "HSE06": 21.89, "PBEsol": 21.55}, "O 1s": {"r²SCAN": 535.63, "HSE06": 535.63, "PBEsol": 535.78}}, "standard_deviation_of_those_atoms'_levels_in_r²SCAN_eV": {"Hf": 0.26, "O": 0.31}, "electronic_permittivity_in_the_slab's_middle_in_r²SCAN": 4.3, "change_of_the_vacuum_level_from_the_clean_face's_in_r²SCAN_eV": -0.3}, "lines": [{"line": "Cl 2p3/2", "atom": "Cl1", "which_is": "Cl in HCl, bonded to H, and to Hf of the surface", "atoms_like_it_with_itself": 1, "bond_lengths_ang": {"H": [1.31], "surface Hf": [2.84]}, "hydrogen_bonds": ["donated to F, 1.97 Å from the H"], "height_over_the_clean_face's_outermost_heavy_atom_ang": 0.1, "binding_energy_eV": {"r²SCAN": 206.96, "HSE06": 207.01, "PBEsol": 206.86}, "shifts": [{"from": "free HCl's Cl bonded to H", "eV": {"r²SCAN": -0.43, "HSE06": -0.38, "PBEsol": -0.53}, "initial-state_part_in_r²SCAN_eV": 1.23, "final-state_part_in_r²SCAN_eV": -1.66}], "in_r²SCAN": {"bader_charge_without_and_with_the_hole_e": [-0.38, 0.22], "species'_gain_of_bader_electrons_with_the_hole": 0.15, "correction_for_the_hole's_images_already_included_eV": 2.91}}, {"line": "Hf 4f7/2", "atom": "Hf2", "which_is": "surface Hf bonded to 3 O and 4 F, and to Cl of the species", "atoms_like_it_with_itself": 1, "bond_lengths_ang": {"O": [1.98, 2.02, 2.04], "F": [2.18, 2.2, 2.28, 2.56], "species Cl": [2.84]}, "height_over_the_clean_face's_outermost_heavy_atom_ang": -2.7, "binding_energy_eV": {"r²SCAN": 22.81, "HSE06": 22.86, "PBEsol": 22.42}, "shifts": [{"from": "the substrate's own line", "eV": {"r²SCAN": 0.93, "HSE06": 0.97, "PBEsol": 0.87}, "initial-state_part_in_r²SCAN_eV": 0.76, "final-state_part_in_r²SCAN_eV": 0.17}], "in_r²SCAN": {"bader_charge_without_and_with_the_hole_e": [2.69, 2.85], "correction_for_the_hole's_images_already_included_eV": 2.41}}], "agreement_of_the_functionals": {"shifts_whose_sign_they_agree_on": 2, "shifts_whose_sign_they_disagree_on": 0, "their_mean_span": "0.13 eV, or 19% of the shifts' mean size"}, "clean_face's_top_atoms'_binding_energies_in_r²SCAN_eV": ["Hf bonded to 5 O and F, 3.2 Å deep: 22.53", "Hf bonded to 6 O and F, 3.5 Å deep: 22.35", "Hf bonded to 5 F and O, 1.8 Å deep: 23.44", "Hf bonded to 3 O and 4 F, 2.7 Å deep: 22.87", "Hf bonded to 4 O and 2 F, 3.4 Å deep: 22.77"], "structure": {"about": "In Å, with z along the outward normal. The atoms with lines are numbered, and the rest of the species and the slab's nearest atoms follow.", "cell_ang": [[11.045, 0.0, 0.0], [-0.301, 10.819, 0.0], [0.0, 0.0, 23.0]], "atoms": ["Cl1 0.00 0.00 0.00", "Hf2 -0.38 -0.20 -2.81", "H -0.44 1.23 0.04", "F -0.81 3.15 -0.23", "O -1.25 0.90 -4.21", "O 1.39 0.06 -3.74", "O -0.58 -1.69 -4.18", "F -1.71 -1.79 -2.11", "F 0.27 1.83 -2.24", "F -2.15 0.92 -1.88", "F 1.48 -1.78 -2.03", "Hf -0.41 3.71 -2.04", "O -3.51 -0.63 -3.71", "Hf -3.12 1.48 -3.64", "Hf -2.50 -2.52 -3.99", "Hf 2.77 -1.61 -3.57", "Hf 0.12 -1.50 -6.09"]}, "run_times": ["the ground state of a slab in VASP, in PBEsol and then r²SCAN and then HSE06, with its answer to a field (99 atoms): 2,093 s on 16 vCPUs (AMD EPYC).", "a core hole of a slab in VASP, in PBEsol and then r²SCAN and then HSE06, 2 runs (99 atoms): 1,297 to 2,086 s each on 16 vCPUs (AMD EPYC, Intel Xeon)."]}